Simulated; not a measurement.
{"series": "Core levels of the products of the adsorption of MeSH on the close-packed faces of bare metals", "what_changes": "the metal", "about": "These values are gathered from the members' own records, and the series may have further members that aren't given here. A pair of members is compared in the methods that have both. The methods disagree on it if two put it in opposite orders, each by more than any stated margin, and it's otherwise too close to tell if one is within that margin. Signs are counted likewise. A percentage is null where the mean size is within the margin. Agreement between methods doesn't show that they're right.", "quantities": [{"quantity": "S 2p3/2 binding energy from the Fermi level, in eV", "methods_and_checks": ["Plane-wave PAW DFT in VASP 6.6.1, as the difference of total energies with and without a core hole, corrected on a surface for the hole's periodic images. Each functional takes the same structure, which r²SCAN+rVV10 in our DFT code relaxed, mostly from a learned potential's proposal. Each element's binding energies are tied to one measured line, so the functionals' agreement on their size shows little, and it's their changes between members that test them. The runs have a frozen core, and on our test molecules r²SCAN's 2p shifts of Al, Si, P and S were on average 6 to 7% larger than all-electron PySCF's, by up to 0.6 eV, and some metals' were off by as large a share or more. A small shift whose initial- and final-state parts nearly cancel can be off by a larger one. A member with unlike atoms of an element gives the sort that its note names. Unless the quantity names an element, that atom can be of another element from one member to the next, as the one that binds comes first. Outside metals each face has its own zero, its vacuum level, so a change of binding energy between faces includes that of their potentials, and spectra wouldn't show it as it stands. Members can differ in their site and coverage, and their own records have the known errors."], "members": [{"member": "bare Co(0001)", "note": "2p3/2 of S in CH3S, bonded to C, and to 3 Co of the surface; its sort is unchecked against measurements", "r²SCAN": 162.32, "RPBE": 162.34, "PBEsol": 162.42}, {"member": "bare Mo(110)", "note": "2p3/2 of S in CH3S, bonded to C, and to 3 Mo of the surface; its sort is unchecked against measurements", "r²SCAN": 162.86, "RPBE": 162.88, "PBEsol": 162.96}, {"member": "bare Ru(0001)", "note": "2p3/2 of S in CH3S, bonded to C, and to 3 Ru of the surface; its sort is unchecked against measurements", "r²SCAN": 162.88, "RPBE": 162.92, "PBEsol": 163.0}, {"member": "bare Rh(111)", "note": "2p3/2 of S in CH3S, bonded to C, and to 3 Rh of the surface; its sort is unchecked against measurements", "r²SCAN": 162.95, "RPBE": 163.0, "PBEsol": 163.08}, {"member": "bare W(110)", "note": "2p3/2 of S in CH3S, bonded to C, and to 3 W of the surface; its sort is unchecked against measurements", "r²SCAN": 163.04, "RPBE": 163.07, "PBEsol": 163.13}], "agreement": {"margin": 0.1, "all methods": {"on_each_member's_sign": {"agree": 5, "disagree": 0}, "on_each_pair's_order": {"agree": 6, "disagree": 0, "too_close_to_tell": 4}}, "RPBE against r²SCAN": {"on_each_member's_sign": {"agree": 5, "disagree": 0}, "on_each_pair's_order": {"agree": 6, "disagree": 0, "too_close_to_tell": 4}, "mean_difference": 0.032, "mean_absolute_difference_as_percent_of_the_mean_size": 0.0, "mean_absolute_difference_in_changes_between_members_as_percent_of_their_mean_size": 5.2}, "PBEsol against r²SCAN": {"on_each_member's_sign": {"agree": 5, "disagree": 0}, "on_each_pair's_order": {"agree": 6, "disagree": 0, "too_close_to_tell": 4}, "mean_difference": 0.108, "mean_absolute_difference_as_percent_of_the_mean_size": 0.1, "mean_absolute_difference_in_changes_between_members_as_percent_of_their_mean_size": 6.5}}}, {"quantity": "shift from free MeSH's S bonded to H and C, in eV", "methods_and_checks": ["Plane-wave PAW DFT in VASP 6.6.1, as the difference of total energies with and without a core hole, corrected on a surface for the hole's periodic images. Each functional takes the same structure, which r²SCAN+rVV10 in our DFT code relaxed, mostly from a learned potential's proposal. Each element's binding energies are tied to one measured line, so the functionals' agreement on their size shows little, and it's their changes between members that test them. The runs have a frozen core, and on our test molecules r²SCAN's 2p shifts of Al, Si, P and S were on average 6 to 7% larger than all-electron PySCF's, by up to 0.6 eV, and some metals' were off by as large a share or more. A small shift whose initial- and final-state parts nearly cancel can be off by a larger one. A member with unlike atoms of an element gives the sort that its note names. Unless the quantity names an element, that atom can be of another element from one member to the next, as the one that binds comes first. Outside metals each face has its own zero, its vacuum level, so a change of binding energy between faces includes that of their potentials, and spectra wouldn't show it as it stands. Members can differ in their site and coverage, and their own records have the known errors."], "members": [{"member": "bare Co(0001)", "note": "2p3/2 of S in CH3S, bonded to C, and to 3 Co of the surface; counted from free MeSH's S bonded to H and C; its sort is unchecked against measurements", "r²SCAN": -2.13, "RPBE": -2.33, "PBEsol": -1.98}, {"member": "bare Mo(110)", "note": "2p3/2 of S in CH3S, bonded to C, and to 3 Mo of the surface; counted from free MeSH's S bonded to H and C; its sort is unchecked against measurements", "r²SCAN": -1.97, "RPBE": -2.13, "PBEsol": -1.81}, {"member": "bare Ru(0001)", "note": "2p3/2 of S in CH3S, bonded to C, and to 3 Ru of the surface; counted from free MeSH's S bonded to H and C; its sort is unchecked against measurements", "r²SCAN": -1.53, "RPBE": -1.66, "PBEsol": -1.33}, {"member": "bare Rh(111)", "note": "2p3/2 of S in CH3S, bonded to C, and to 3 Rh of the surface; counted from free MeSH's S bonded to H and C; its sort is unchecked against measurements", "r²SCAN": -1.37, "RPBE": -1.49, "PBEsol": -1.14}, {"member": "bare W(110)", "note": "2p3/2 of S in CH3S, bonded to C, and to 3 W of the surface; counted from free MeSH's S bonded to H and C; its sort is unchecked against measurements", "r²SCAN": -1.5, "RPBE": -1.7, "PBEsol": -1.46}], "agreement": {"margin": 0.1, "all methods": {"on_each_member's_sign": {"agree": 5, "disagree": 0}, "on_each_pair's_order": {"agree": 9, "disagree": 0, "too_close_to_tell": 1}}, "RPBE against r²SCAN": {"on_each_member's_sign": {"agree": 5, "disagree": 0}, "on_each_pair's_order": {"agree": 9, "disagree": 0, "too_close_to_tell": 1}, "mean_difference": -0.162, "mean_absolute_difference_as_percent_of_the_mean_size": 9.5, "mean_absolute_difference_in_changes_between_members_as_percent_of_their_mean_size": 11.6}, "PBEsol against r²SCAN": {"on_each_member's_sign": {"agree": 5, "disagree": 0}, "on_each_pair's_order": {"agree": 9, "disagree": 0, "too_close_to_tell": 1}, "mean_difference": 0.156, "mean_absolute_difference_as_percent_of_the_mean_size": 9.2, "mean_absolute_difference_in_changes_between_members_as_percent_of_their_mean_size": 21.6}}}, {"quantity": "C 1s binding energy from the Fermi level, in eV", "methods_and_checks": ["Plane-wave PAW DFT in VASP 6.6.1, as the difference of total energies with and without a core hole, corrected on a surface for the hole's periodic images. Each functional takes the same structure, which r²SCAN+rVV10 in our DFT code relaxed, mostly from a learned potential's proposal. Each element's binding energies are tied to one measured line, so the functionals' agreement on their size shows little, and it's their changes between members that test them. The runs have a frozen core, and on our test molecules r²SCAN's 2p shifts of Al, Si, P and S were on average 6 to 7% larger than all-electron PySCF's, by up to 0.6 eV, and some metals' were off by as large a share or more. A small shift whose initial- and final-state parts nearly cancel can be off by a larger one. A member with unlike atoms of an element gives the sort that its note names. Unless the quantity names an element, that atom can be of another element from one member to the next, as the one that binds comes first. Outside metals each face has its own zero, its vacuum level, so a change of binding energy between faces includes that of their potentials, and spectra wouldn't show it as it stands. Members can differ in their site and coverage, and their own records have the known errors."], "members": [{"member": "bare Co(0001)", "note": "1s of C in CH3S, bonded to 3 H and S; its sort is unchecked against measurements", "r²SCAN": 284.95, "RPBE": 284.79, "PBEsol": 284.77}, {"member": "bare Mo(110)", "note": "1s of C in CH3S, bonded to 3 H and S; its sort is unchecked against measurements", "r²SCAN": 284.9, "RPBE": 284.89, "PBEsol": 284.89}, {"member": "bare Ru(0001)", "note": "1s of C in CH3S, bonded to 3 H and S; its sort is unchecked against measurements", "r²SCAN": 284.88, "RPBE": 284.89, "PBEsol": 284.85}, {"member": "bare Rh(111)", "note": "1s of C in CH3S, bonded to 3 H and S; its sort is unchecked against measurements", "r²SCAN": 284.94, "RPBE": 284.94, "PBEsol": 284.93}, {"member": "bare W(110)", "note": "1s of C in CH3S, bonded to 3 H and S; its sort is unchecked against measurements", "r²SCAN": 284.84, "RPBE": 284.85, "PBEsol": 284.85}], "agreement": {"margin": 0.1, "all methods": {"on_each_member's_sign": {"agree": 5, "disagree": 0}, "on_each_pair's_order": {"agree": 0, "disagree": 0, "too_close_to_tell": 10}}, "RPBE against r²SCAN": {"on_each_member's_sign": {"agree": 5, "disagree": 0}, "on_each_pair's_order": {"agree": 0, "disagree": 0, "too_close_to_tell": 10}, "mean_difference": -0.03, "mean_absolute_difference_as_percent_of_the_mean_size": 0.0, "mean_absolute_difference_in_changes_between_members_as_percent_of_their_mean_size": null}, "PBEsol against r²SCAN": {"on_each_member's_sign": {"agree": 5, "disagree": 0}, "on_each_pair's_order": {"agree": 0, "disagree": 0, "too_close_to_tell": 10}, "mean_difference": -0.044, "mean_absolute_difference_as_percent_of_the_mean_size": 0.0, "mean_absolute_difference_in_changes_between_members_as_percent_of_their_mean_size": null}}}, {"quantity": "shift from free MeSH's C bonded to 3 H and S, in eV", "methods_and_checks": ["Plane-wave PAW DFT in VASP 6.6.1, as the difference of total energies with and without a core hole, corrected on a surface for the hole's periodic images. Each functional takes the same structure, which r²SCAN+rVV10 in our DFT code relaxed, mostly from a learned potential's proposal. Each element's binding energies are tied to one measured line, so the functionals' agreement on their size shows little, and it's their changes between members that test them. The runs have a frozen core, and on our test molecules r²SCAN's 2p shifts of Al, Si, P and S were on average 6 to 7% larger than all-electron PySCF's, by up to 0.6 eV, and some metals' were off by as large a share or more. A small shift whose initial- and final-state parts nearly cancel can be off by a larger one. A member with unlike atoms of an element gives the sort that its note names. Unless the quantity names an element, that atom can be of another element from one member to the next, as the one that binds comes first. Outside metals each face has its own zero, its vacuum level, so a change of binding energy between faces includes that of their potentials, and spectra wouldn't show it as it stands. Members can differ in their site and coverage, and their own records have the known errors."], "members": [{"member": "bare Co(0001)", "note": "1s of C in CH3S, bonded to 3 H and S; counted from free MeSH's C bonded to 3 H and S; its sort is unchecked against measurements", "r²SCAN": -1.64, "RPBE": -1.97, "PBEsol": -1.73}, {"member": "bare Mo(110)", "note": "1s of C in CH3S, bonded to 3 H and S; counted from free MeSH's C bonded to 3 H and S; its sort is unchecked against measurements", "r²SCAN": -2.06, "RPBE": -2.2, "PBEsol": -1.97}, {"member": "bare Ru(0001)", "note": "1s of C in CH3S, bonded to 3 H and S; counted from free MeSH's C bonded to 3 H and S; its sort is unchecked against measurements", "r²SCAN": -1.68, "RPBE": -1.79, "PBEsol": -1.58}, {"member": "bare Rh(111)", "note": "1s of C in CH3S, bonded to 3 H and S; counted from free MeSH's C bonded to 3 H and S; its sort is unchecked against measurements", "r²SCAN": -1.52, "RPBE": -1.63, "PBEsol": -1.39}, {"member": "bare W(110)", "note": "1s of C in CH3S, bonded to 3 H and S; counted from free MeSH's C bonded to 3 H and S; its sort is unchecked against measurements", "r²SCAN": -1.84, "RPBE": -2.01, "PBEsol": -1.84}], "agreement": {"margin": 0.1, "all methods": {"on_each_member's_sign": {"agree": 5, "disagree": 0}, "on_each_pair's_order": {"agree": 8, "disagree": 0, "too_close_to_tell": 2}}, "RPBE against r²SCAN": {"on_each_member's_sign": {"agree": 5, "disagree": 0}, "on_each_pair's_order": {"agree": 8, "disagree": 0, "too_close_to_tell": 2}, "mean_difference": -0.172, "mean_absolute_difference_as_percent_of_the_mean_size": 9.8, "mean_absolute_difference_in_changes_between_members_as_percent_of_their_mean_size": 39.1}, "PBEsol against r²SCAN": {"on_each_member's_sign": {"agree": 5, "disagree": 0}, "on_each_pair's_order": {"agree": 9, "disagree": 0, "too_close_to_tell": 1}, "mean_difference": 0.046, "mean_absolute_difference_as_percent_of_the_mean_size": 4.7, "mean_absolute_difference_in_changes_between_members_as_percent_of_their_mean_size": 42.2}}}, {"quantity": "shift from the substrate's own line, of a surface atom that the species has changed, in eV", "methods_and_checks": ["Plane-wave PAW DFT in VASP 6.6.1, as the difference of total energies with and without a core hole, corrected on a surface for the hole's periodic images. Each functional takes the same structure, which r²SCAN+rVV10 in our DFT code relaxed, mostly from a learned potential's proposal. Each element's binding energies are tied to one measured line, so the functionals' agreement on their size shows little, and it's their changes between members that test them. The runs have a frozen core, and on our test molecules r²SCAN's 2p shifts of Al, Si, P and S were on average 6 to 7% larger than all-electron PySCF's, by up to 0.6 eV, and some metals' were off by as large a share or more. A small shift whose initial- and final-state parts nearly cancel can be off by a larger one. A member with unlike atoms of an element gives the sort that its note names. Unless the quantity names an element, that atom can be of another element from one member to the next, as the one that binds comes first. Outside metals each face has its own zero, its vacuum level, so a change of binding energy between faces includes that of their potentials, and spectra wouldn't show it as it stands. Members can differ in their site and coverage, and their own records have the known errors."], "members": [{"member": "bare Co(0001)", "note": "2p3/2 of surface Co bonded to 9 Co, and to S of the species; its own record has a doubt; its sort is unchecked against measurements", "r²SCAN": -0.11, "RPBE": -0.13, "PBEsol": -0.14}, {"member": "bare Mo(110)", "note": "3d5/2 of surface Mo bonded to 10 Mo, and to S of the species; its sort is unchecked against measurements", "r²SCAN": -0.17, "RPBE": -0.19, "PBEsol": -0.19}, {"member": "bare Ru(0001)", "note": "3d5/2 of surface Ru bonded to 9 Ru, and to S of the species; its sort is unchecked against measurements", "r²SCAN": -0.27, "RPBE": -0.27, "PBEsol": -0.26}, {"member": "bare Rh(111)", "note": "3d5/2 of surface Rh bonded to 9 Rh, and to S of the species; its sort is unchecked against measurements", "r²SCAN": -0.15, "RPBE": -0.17, "PBEsol": -0.18}, {"member": "bare W(110)", "note": "4f7/2 of surface W bonded to 10 W, and to S of the species; its sort is unchecked against measurements", "r²SCAN": -0.21, "RPBE": -0.21, "PBEsol": -0.2}], "agreement": {"margin": 0.1, "all methods": {"on_each_member's_sign": {"agree": 5, "disagree": 0}, "on_each_pair's_order": {"agree": 1, "disagree": 0, "too_close_to_tell": 9}}, "RPBE against r²SCAN": {"on_each_member's_sign": {"agree": 5, "disagree": 0}, "on_each_pair's_order": {"agree": 1, "disagree": 0, "too_close_to_tell": 9}, "mean_difference": -0.012, "mean_absolute_difference_as_percent_of_the_mean_size": 6.6, "mean_absolute_difference_in_changes_between_members_as_percent_of_their_mean_size": null}, "PBEsol against r²SCAN": {"on_each_member's_sign": {"agree": 5, "disagree": 0}, "on_each_pair's_order": {"agree": 1, "disagree": 0, "too_close_to_tell": 9}, "mean_difference": -0.012, "mean_absolute_difference_as_percent_of_the_mean_size": 11.0, "mean_absolute_difference_in_changes_between_members_as_percent_of_their_mean_size": null}}}]}